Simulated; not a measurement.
{"formula": "Ag2ZrIn", "space_group": "P4mm", "property": "Bader charges", "method": {"name": "r²SCAN, with Bader's analysis of the density", "program": "our DFT code", "known_error": "In our tests on over 100 crystals, our DFT code's and VASP's mean charges of an element differed by 0.01 e in the median, and by about 0.3 e at most, in perchlorates, where our DFT code's match a calculation with all the electrons."}, "notes": ["Sites are numbered by element in the order of the structure's list, and are given only where an element's atoms differ by 0.05 e or more.", "A Bader charge is not an oxidation state: in a salt it's usually smaller, and in an alloy it also counts how the atoms share the space.", "Our own script averages the atoms' charges, and gives any maximum of the density on a bond between two like atoms of a non-metal or metalloid to those atoms.", "Electrons between the atoms, as in an electride, count as an atom's unless the density has a maximum there."], "caution": "The crystal's structure or ground state is in some doubt; see the notes after the results.", "structure": {"cell": {"a": 3.182, "c": 7.774}, "sites": [["Ag", "1a", 0, 0, 0], ["Ag", "1b", 0.5, 0.5, 0.2282], ["Zr", "1a", 0, 0, 0.4826], ["In", "1b", 0.5, 0.5, 0.7554]], "relaxed_in": "r²SCAN", "starting_structure": "a calculated one from the Alexandria database"}, "values": {"mean_charges_e": {"Ag": -0.4, "Zr": 1.07, "In": -0.28}, "charges_of_unlike_sites_e": {"Ag1": -0.19, "Ag2": -0.6}, "mean_basin_volumes_Å3": {"Ag": 19.7, "Zr": 17.3, "In": 22.0}}, "ground_state": {"method": "r²SCAN", "program": "our DFT code", "energy_above_hull_meV_per_atom": 99, "magnetic_order": "none"}, "notes_on_the_results": {"notes": ["The remaining notes are on the crystal's structure and ground state.", "Another structure of this formula, one built by analogy in space group Fm-3m, lies 39 meV per atom below the crystal."]}, "run_times": {"this_property": ["Our DFT code, r²SCAN single point with Bader charges (4 atoms, 2,700 k-points): 31 s on 4 vCPUs (Intel Xeon)."]}}